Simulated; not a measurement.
{"formula": "MnPO4", "space_group": "P-1", "property": "refractive index and optical absorption", "method": {"name": "r²SCAN+U by independent particles, moved to HSE06's gap, without excitons, local fields, phonons or spin–orbit coupling", "program": "dft", "known_error": "We have no test on magnets, and in our tests on 54 other crystals with direct gaps over 1.2 eV, it missed the refractive index measured below the gap by 3% on average."}, "notes": ["In a magnet one shift for all transitions is crude, and those within an ion's own shell, which colour many such crystals, are missing.", "The onsets share the error of HSE06's gap. In our tests on 44 magnetic insulators of 3d metals, HSE06 missed the measured gap, mostly an edge of absorption, by 0.7 eV on average, and was usually too wide.", "Coordinates of k are in the reciprocal axes of the conventional cell.", "The remaining notes are on the crystal's structure and ground state.", "In our tests on oxides, the gap in r²SCAN with a U missed measured ones by 0.5 eV on average, and was about as often too wide as too narrow.", "r²SCAN+U can choose the wrong magnetic order, or give one to a crystal that really has none."], "values": {"refractive_index_at_long_wavelengths": 1.81, "electronic_permittivity": 3.28, "refractive_index_at_589_nm": 1.87, "refractive_index_at_589_nm_by_polarisation": {"at 33° from a": 1.69, "at 12° from c": 1.92, "at 55° from b": 1.99}, "birefringence_at_long_wavelengths": 0.255, "birefringence_at_589_nm": 0.305, "abbe_number": 16, "onset_of_direct_absorption_at_1_per_μm_eV": 3.3, "onset_above_band_gap_eV": 0.23, "onset_of_direct_absorption_at_10_per_μm_eV": 3.65, "direct_absorption_at_589_nm_per_μm": 0, "efficiency_of_an_ideal_solar_cell_0.5_μm_thick_by_direct_absorption_percent": 2.0}, "measured": ["Measured on MnPO4 (purpurite, Pnma): refractive index 1.85 (single crystal, at 589 nm, least principal value).", "Measured on MnPO4 (purpurite, Pnma): refractive index 1.92 (single crystal, at 589 nm, greatest principal value).", "Measured on MnPO4 (purpurite, Pnma): size of the birefringence 0.07 (at 589 nm)."], "structure": {"cell": {"a": 5.018, "b": 5.111, "c": 6.147, "alpha": 79.04, "beta": 88.83, "gamma": 73.01}, "sites": [["Mn", "2i", 0.133, 0.2671, 0.2028], ["P", "2i", 0.2895, 0.1432, 0.715], ["O", "2i", 0.1225, 0.3483, 0.8686], ["O", "2i", 0.1963, 0.8851, 0.7489], ["O", "2i", 0.2468, 0.3115, 0.4784], ["O", "2i", 0.4005, 0.9249, 0.2124]], "relaxed_in": "r²SCAN+U (U = 1.7 eV on Mn)", "starting_structure": "a calculated one from the Alexandria database"}, "ground_state": {"method": "r²SCAN+U", "program": "dft", "energy_above_hull_meV_per_atom": 40, "magnetic_order": "antiferromagnetic"}, "notes_on_the_results": {"notes": ["Every transition is moved up by 1.51 eV, which makes the least direct gap 3.30 eV, as in HSE06. The band gap in HSE06 is 3.07 eV, and without phonons nothing is absorbed between the two.", "The transition across r²SCAN+U's least direct gap, at a point near k = (0.41, 0.39, 0.06), is weak: its Kane energy 2|p|²/m is 0.10 eV, as a mean over polarisations. No transition at that point up to 3.0 eV higher has a mean Kane energy of 1 eV.", "Some polarisation reaches 1 per μm at 3.30 eV, and at 3.39 eV all of them do, a spread of 0.09 eV. The first polarisation lies at 48° from b and the last at 39° from a, 88° apart.", "Up to 10 eV, the mean ε₂, smoothed by 0.1 eV, has peaks of 1.9 at 4.4 eV, 3.0 at 6.9 eV and 1.6 at 9.4 eV.", "Sunlight (AM1.5G) offers 1.5 mA/cm² above the band gap of 3.07 eV, of which a film 500 nm thick on a mirror, with no reflection at its front, absorbs 0.8 by direct transitions. With only the radiative loss of a perfect absorber with that gap, a film's efficiency would be 2.0%.", "The remaining notes are on the crystal's structure and ground state.", "The crystal lies 40 meV per atom above another structure of this formula, one built by analogy with a form of MnAsO₄, in space group P2_1/c."]}, "run_times": {"this_property": ["HSE06 single point with band energies (12 atoms, 48 k-points, bands at 5 k-points, spin-polarised): 42 s on 16 vCPUs (AMD EPYC).", "r²SCAN+U single point with independent-particle optics (12 atoms, 252 k-points, 126-point k-mesh for the optics, 88 bands, k·p interpolation between the k-points, spin-polarised): 56 s on 16 vCPUs (AMD EPYC).", "r²SCAN+U single point with independent-particle optics (12 atoms, 252 k-points, 1 k-point for the optics, 28 empty bands, spin-polarised): 50 s on 16 vCPUs (AMD EPYC).", "Together these used 39 vCPU-minutes."]}}